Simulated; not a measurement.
{"material": "ZrO2 with Sr on 3.12% of the cation sites and W on 3.12% of the cation sites, stress-free", "wanted": "its permittivity, stiffness and piezoelectric constants", "series": ["Fluorite oxides with 1 Sr on cation sites and 1 W on cation sites, in a cell of 32 formula units, stress-free: the host changes", "ZrO2 with 1 X on cation sites and 1 W on cation sites, in a cell of 32 formula units, stress-free: the element X changes", "ZrO2 with n Sr on cation sites and n W on cation sites, in a cell of 32 formula units, stress-free: the number n changes"], "method": "Plane-wave PAW DFT in our DFT code, at 0 K, in a neutral periodic cell of 32 formula units, Zr30SrWO64, with a smooth cutoff centred at 570 eV (510 in HSE06). Structures were searched with the learned potential PET-MAD, and relaxed on the forces of r²SCAN+rVV10. The cations are in one fixed quasi-random arrangement. The search for the tetragonal phase leans against forms in which Hf and Zr lose their eighth bond, so such a form can lie lower. The cell's edges are relaxed and its angles held, but for the monoclinic one. Values in r²SCAN, PBEsol, LDA and HSE06 are each relaxed again in that functional, on its own lattice. Gaps are between the last filled and the first empty level on four k-points that include Γ, after a search for lower electronic states. Optical permittivities and Born charges are by perturbation theory, on k-points that our DFT code refines. The ions' harmonic response, the stiffness and the Berry phases are by finite differences on the k-point (¼, ¼, ¼), and in HSE06 on those four points.", "definitions": "Permittivities are relative and at fixed strain, stiffnesses are at fixed field, and piezoelectric constants are the proper ones. All are those of one domain, with no part from moving walls, hopping defects or a change of phase. Axes 1, 2 and 3 are x, y and z, which lie along or near each cell's a, b and c. In the polar phase a is the long axis, and c points along the polarisation as counted from the fluorite structure. The tetragonal phase has a cell like the fluorite's, and its fourfold axis is that of its largest shift, which is usually a. d33f is along c, with the plane across it clamped. A mean is a third of the trace. The effective polar frequency is that at which one vibration with all the Born charges' strength would give the ions' part of the permittivity. The shifts are means along axis 3, for a field or a strain along it, and linearity is tested only there. Coordinations are Hoppe's effective ones.", "known_errors": ["Mean errors of r²SCAN+rVV10 against measurements at room temperature, with marks that were set beforehand: monoclinic and polar fluorites' static permittivity, 17% on 4 values (mark 25%); bulk yttria-stabilised zirconia's static permittivity, 21% on 4 values (mark 20%) and 44% on 1 change with doping, which misses; doped tetragonal and cubic films' static permittivity, 41% on 6 values (mark 25%), which misses; yttria-stabilised zirconia's optical permittivity, 9% on 1 value (mark 10%).", "For HfO2 and its alloys alone, the sizes were off by these amounts: static permittivity −31 to +145% (8 values).", "For ZrO2 and its alloys alone, the sizes were off by these amounts: static permittivity −11 to +27% (6 values); optical permittivity +9% (1 value).", "Laboratories differ by up to about half on these permittivities. Stiffnesses, piezoelectric constants, strained films and uncompensated vacancies weren't checked against measurements.", "Against denser k-meshes, in one or two doped cells, the semilocal permittivities, stiffnesses and e33 moved by 0.2% at most, and the shears' e by under 2%, but the one k-point splits tetragonal HfO2's two equal principal values by up to 6%.", "In 16 polar cells VASP, along our DFT code's patterns of shifts, differed on average by 2.9% in the ions' part of ε33, 3.7% in e33 and 0.6% in C33.", "In 3 doped hafnias, the standard deviation between two or three quasi-random arrangements was 0 to 2% in the monoclinic phase's mean static permittivity, 1 to 5% in the polar one's, 18 to 39% in the tetragonal one's and 7 to 43% in e33.", "In 5 doped zirconias, the standard deviation between two or three quasi-random arrangements was 0 to 1% in the monoclinic phase's mean static permittivity, 1 to 10% in the polar one's, 2 to 7% in the tetragonal one's and 3 to 32% in e33."], "doubts": ["Some of these results are doubtful; see the notes after them."], "phases": {"polar orthorhombic (Pca2₁)": {"mean_static_permittivity": {"r²SCAN+rVV10": 26.4, "r²SCAN": 27.8, "PBEsol": 27.7, "LDA": 25.6, "HSE06": 27.0}, "static_permittivity_11_22_33": {"r²SCAN+rVV10": [22.2, 28.3, 28.6], "r²SCAN": [22.7, 30.1, 30.5], "PBEsol": [23.5, 30.4, 29.2], "LDA": [22.1, 27.8, 26.8], "HSE06": [21.8, 29.1, 29.9]}, "mean_optical_permittivity": {"r²SCAN+rVV10": 5.08, "r²SCAN": 5.05, "PBEsol": 5.55, "LDA": 5.54, "HSE06": 4.69}, "e33_C_per_m2": {"r²SCAN+rVV10": -1.88, "r²SCAN": -1.86, "PBEsol": -1.71, "LDA": -1.9, "HSE06": -1.89}, "e31_C_per_m2": {"r²SCAN+rVV10": -2.25, "r²SCAN": -2.89, "PBEsol": -2.06, "LDA": -1.53, "HSE06": -3.23}, "e32_C_per_m2": {"r²SCAN+rVV10": -1.99, "r²SCAN": -2.14, "PBEsol": -1.84, "LDA": -1.71, "HSE06": -2.15}, "e15_C_per_m2": {"r²SCAN+rVV10": -0.3, "r²SCAN": -0.41, "PBEsol": -0.29, "LDA": -0.19, "HSE06": -0.47}, "e24_C_per_m2": {"r²SCAN+rVV10": 0.76, "r²SCAN": 0.74, "PBEsol": 0.81, "LDA": 0.81, "HSE06": 0.62}, "d33_pm_per_V": {"r²SCAN+rVV10": -3.1, "r²SCAN": -2.5, "PBEsol": -2.8, "LDA": -3.9, "HSE06": -2.5}, "d31_pm_per_V": {"r²SCAN+rVV10": -4.8, "r²SCAN": -8.5, "PBEsol": -4.4, "LDA": -1.8, "HSE06": -11.1}, "d32_pm_per_V": {"r²SCAN+rVV10": -2.7, "r²SCAN": -2.6, "PBEsol": -2.6, "LDA": -2.5, "HSE06": -2.1}, "d15_pm_per_V": {"r²SCAN+rVV10": -3.6, "r²SCAN": -5.7, "PBEsol": -3.7, "LDA": -2.1, "HSE06": -7.1}, "d24_pm_per_V": {"r²SCAN+rVV10": 9.2, "r²SCAN": 9.2, "PBEsol": 10.5, "LDA": 9.8, "HSE06": 7.3}, "d33f_pm_per_V": {"r²SCAN+rVV10": -5.35, "r²SCAN": -5.28, "PBEsol": -5.0, "LDA": -5.43, "HSE06": -5.21}, "C11_C22_C33_GPa": {"r²SCAN+rVV10": [332, 369, 352], "r²SCAN": [287, 363, 354], "PBEsol": [326, 358, 343], "LDA": [373, 378, 351], "HSE06": [264, 373, 365]}, "C23_C13_C12_GPa": {"r²SCAN+rVV10": [121, 97, 130], "r²SCAN": [118, 80, 109], "PBEsol": [121, 100, 131], "LDA": [130, 120, 155], "HSE06": [118, 68, 99]}, "C44_C55_C66_GPa": {"r²SCAN+rVV10": [83, 82, 118], "r²SCAN": [81, 72, 111], "PBEsol": [78, 77, 113], "LDA": [83, 88, 123], "HSE06": [84, 68, 111]}, "Hill_bulk_and_shear_moduli_GPa": {"r²SCAN+rVV10": [194, 102], "r²SCAN": [178, 97], "PBEsol": [192, 97], "LDA": [212, 104], "HSE06": [170, 97]}, "gap_eV": {"r²SCAN+rVV10": 2.89, "r²SCAN": 2.94, "PBEsol": 2.52, "LDA": 2.48, "HSE06": 4.12}, "lattice_constants_A": {"r²SCAN+rVV10": [5.283, 5.074, 5.098], "r²SCAN": [5.303, 5.086, 5.114], "PBEsol": [5.269, 5.064, 5.087], "LDA": [5.222, 5.029, 5.046], "HSE06": [5.289, 5.071, 5.1]}, "what_explains_them_in_r²SCAN+rVV10": {"volume_per_cation_site_A3": 34.17, "density_g_per_cm3": 6.123, "by_element": {"Sr": {"coordination": 6.8, "bond_A": 2.388, "bader_charge_e": 1.59, "mean_born_charge_e": 2.65, "shift_against_O_pm_per_MV_per_cm": 1.07, "shift_against_O_pm_per_percent_of_strain": -2.41}, "Zr": {"coordination": 6.6, "bond_A": 2.144, "bader_charge_e": 2.69, "mean_born_charge_e": 5.39, "shift_against_O_pm_per_MV_per_cm": 0.98, "shift_against_O_pm_per_percent_of_strain": -1.3}, "W": {"coordination": 6.2, "bond_A": 1.968, "bader_charge_e": 3.13, "mean_born_charge_e": 6.78, "shift_against_O_pm_per_MV_per_cm": 0.89, "shift_against_O_pm_per_percent_of_strain": -1.5}, "O": {"coordination": 3.3, "bond_A": 2.135, "bader_charge_e": -1.33, "mean_born_charge_e": -2.67}}, "largest_shear_stress_that_the_held_shape_leaves_GPa": 0.4, "anions'_mean_polar_shift_A": 0.282, "effective_polar_frequency_per_cm": 295, "ions'_part_of_the_permittivity_33": {"linear": 23.6, "between fields of ±1 MV/cm": 23.6}, "with_the_ions_clamped": {"e33_C_per_m2": 0.65, "C33_GPa": 420}, "ions'_part_of_e33_C_per_m2": {"linear": -2.53, "between strains of ±0.5%": -2.53}}}, "tetragonal (P4₂/nmc)": {"mean_static_permittivity": {"r²SCAN+rVV10": 44.5, "r²SCAN": 64.3, "PBEsol": 47.9, "LDA": 39.6}, "static_permittivity's_principal_values": {"r²SCAN+rVV10": [20.5, 53.8, 59.3], "r²SCAN": [19.9, 68.7, 104.4], "PBEsol": [22.4, 57.3, 64.0], "LDA": [25.0, 42.7, 51.2]}, "mean_optical_permittivity": {"r²SCAN+rVV10": 5.07, "r²SCAN": 5.03, "PBEsol": 5.55, "LDA": 5.58}, "Hill_bulk_and_shear_moduli_GPa": {"r²SCAN+rVV10": [174, 63]}, "gap_eV": {"r²SCAN+rVV10": 3.32, "r²SCAN": 3.4, "PBEsol": 2.94, "LDA": 2.85}, "lattice_constants_A": {"r²SCAN+rVV10": [5.227, 5.105, 5.096], "r²SCAN": [5.265, 5.114, 5.107], "PBEsol": [5.205, 5.094, 5.084], "LDA": [5.118, 5.061, 5.044]}, "share_of_Hf_and_Zr_with_eight_bonds_of_those_that_vacancies_allow": {"r²SCAN+rVV10": 0.93, "r²SCAN": 0.9, "PBEsol": 0.97, "LDA": 1.0}, "no_value": {"HSE06": "It relaxed to a structure nearer to the polar phase. It ended 0.15 Å rms from the pure polar phase, with 0 atoms over 0.7 Å from its sites, and 18% of the way to the Pbcn phase."}, "what_explains_them_in_r²SCAN+rVV10": {"volume_per_cation_site_A3": 34.0, "density_g_per_cm3": 6.155, "by_element": {"Sr": {"coordination": 7.9, "bond_A": 2.428, "bader_charge_e": 1.59, "mean_born_charge_e": 2.57, "shift_against_O_pm_per_MV_per_cm": 1.88}, "Zr": {"coordination": 6.5, "bond_A": 2.15, "bader_charge_e": 2.7, "mean_born_charge_e": 5.45, "shift_against_O_pm_per_MV_per_cm": 2.25}, "W": {"coordination": 4.2, "bond_A": 1.828, "bader_charge_e": 3.09, "mean_born_charge_e": 6.15, "shift_against_O_pm_per_MV_per_cm": 1.08}, "O": {"coordination": 3.2, "bond_A": 2.134, "bader_charge_e": -1.34, "mean_born_charge_e": -2.69}}, "largest_shear_stress_that_the_held_shape_leaves_GPa": 0.5, "anions'_mean_tetragonal_shift_along_a_b_c_A": [0.26, 0.07, 0.01], "effective_polar_frequency_per_cm": 217, "ions'_part_of_the_permittivity_33": {"linear": 54.0, "between fields of ±1 MV/cm": 54.3}}}, "monoclinic (P2₁/c)": {"mean_static_permittivity": {"r²SCAN+rVV10": 20.7, "r²SCAN": 21.1, "PBEsol": 21.5, "LDA": 20.2, "HSE06": 20.3}, "static_permittivity's_principal_values": {"r²SCAN+rVV10": [16.7, 21.8, 23.5], "r²SCAN": [17.1, 22.2, 24.0], "PBEsol": [17.4, 22.6, 24.6], "LDA": [16.4, 21.2, 23.1], "HSE06": [16.7, 21.1, 23.0]}, "mean_optical_permittivity": {"r²SCAN+rVV10": 4.94, "r²SCAN": 4.89, "PBEsol": 5.36, "LDA": 5.36, "HSE06": 4.53}, "Hill_bulk_and_shear_moduli_GPa": {"r²SCAN+rVV10": [158, 90]}, "gap_eV": {"r²SCAN+rVV10": 2.81, "r²SCAN": 2.8, "PBEsol": 2.44, "LDA": 2.43, "HSE06": 3.9}, "lattice_constants_A": {"r²SCAN+rVV10": [5.281, 5.137, 5.243], "r²SCAN": [5.33, 5.165, 5.237], "PBEsol": [5.292, 5.139, 5.223], "LDA": [5.231, 5.094, 5.193], "HSE06": [5.336, 5.165, 5.205]}, "what_explains_them_in_r²SCAN+rVV10": {"angles_deg": [90.0, 90.0, 98.9], "volume_per_cation_site_A3": 35.13, "density_g_per_cm3": 5.956, "by_element": {"Sr": {"coordination": 6.8, "bond_A": 2.375, "bader_charge_e": 1.58, "mean_born_charge_e": 2.62, "shift_against_O_pm_per_MV_per_cm": 0.46}, "Zr": {"coordination": 6.7, "bond_A": 2.142, "bader_charge_e": 2.68, "mean_born_charge_e": 5.32, "shift_against_O_pm_per_MV_per_cm": 0.6}, "W": {"coordination": 6.3, "bond_A": 1.974, "bader_charge_e": 3.13, "mean_born_charge_e": 6.83, "shift_against_O_pm_per_MV_per_cm": 0.59}, "O": {"coordination": 3.3, "bond_A": 2.136, "bader_charge_e": -1.33, "mean_born_charge_e": -2.64}}, "largest_shear_stress_that_the_held_shape_leaves_GPa": 0.6, "effective_polar_frequency_per_cm": 339, "ions'_part_of_the_permittivity_33": {"linear": 16.7, "between fields of ±1 MV/cm": 16.8}}}}, "changes": {"from": "ZrO2, stress-free", "the polar phase's mean static permittivity": {"r²SCAN+rVV10": 1.4, "r²SCAN": 2.0, "PBEsol": 1.3, "LDA": 1.1, "HSE06": 2.2, "methods_agree_on_the_sign": "yes"}, "the polar phase's e33, in C/m²": {"r²SCAN+rVV10": -0.22, "r²SCAN": -0.38, "PBEsol": -0.15, "LDA": -0.12, "HSE06": -0.48, "methods_agree_on_the_sign": "yes"}, "the polar phase's d33 with its plane clamped, in pm/V": {"r²SCAN+rVV10": -0.92, "r²SCAN": -1.38, "PBEsol": -0.71, "LDA": -0.67, "HSE06": -1.65, "methods_agree_on_the_sign": "yes"}, "the tetragonal phase's mean static permittivity": {"r²SCAN+rVV10": -4.2, "r²SCAN": 7.5, "PBEsol": -3.6, "LDA": -0.6, "methods_agree_on_the_sign": "no"}, "the monoclinic phase's mean static permittivity": {"r²SCAN+rVV10": 0.9, "r²SCAN": 1.0, "PBEsol": 0.9, "LDA": 0.7, "HSE06": 1.1, "methods_agree_on_the_sign": "yes"}}, "r²SCAN+rVV10_structure_of_the_polar_phase": {"cell_A": [[10.567, 0.0, 0.0], [0.0, 10.148, 0.0], [0.0, 0.0, 10.197]], "fractional_positions": {"Sr": "0.9907 0.9956 0.9978", "Zr": "0.9826 0.9914 0.5005; 0.0162 0.7575 0.7484; 0.0133 0.7604 0.2493; 0.9864 0.4920 0.0004; 0.9859 0.4907 0.4995; 0.0192 0.2545 0.7453; 0.0166 0.2596 0.2512; 0.7650 0.9873 0.7490; 0.7651 0.9927 0.2524; 0.7381 0.7619 0.0075; 0.7341 0.7588 0.4992; 0.7653 0.4927 0.2483; 0.7298 0.2561 0.0042; 0.7354 0.2560 0.4973; 0.4853 0.9913 0.9992; 0.4839 0.9945 0.5000; 0.5103 0.7590 0.7463; 0.5148 0.7609 0.2493; 0.4839 0.4928 0.0015; 0.4834 0.4957 0.4981; 0.5157 0.2559 0.7530; 0.5129 0.2600 0.2518; 0.2642 0.9882 0.7517; 0.2647 0.9914 0.2486; 0.2355 0.7568 0.9984; 0.2321 0.7589 0.4972; 0.2668 0.4885 0.7497; 0.2646 0.4936 0.2514; 0.2332 0.2607 0.0042; 0.2369 0.2571 0.4986", "W": "0.7680 0.4877 0.7506", "O": "0.8599 0.8394 0.8652; 0.8829 0.8532 0.6222; 0.8655 0.8578 0.3781; 0.8694 0.8437 0.1347; 0.9267 0.5769 0.8057; 0.8099 0.5847 0.5842; 0.9298 0.5932 0.3262; 0.8158 0.5872 0.0662; 0.8531 0.3622 0.8674; 0.8840 0.3591 0.6271; 0.8633 0.3592 0.3753; 0.8845 0.3586 0.1226; 0.9240 0.0941 0.7930; 0.8098 0.0856 0.5608; 0.9328 0.0921 0.3210; 0.8035 0.0989 0.0830; 0.6162 0.8809 0.8739; 0.6327 0.8929 0.6234; 0.6147 0.8926 0.3759; 0.6306 0.8986 0.1250; 0.6882 0.6347 0.8085; 0.5653 0.6612 0.5683; 0.6831 0.6593 0.3209; 0.5699 0.6590 0.0697; 0.6202 0.3994 0.8703; 0.6476 0.3989 0.6331; 0.6141 0.3950 0.3784; 0.6313 0.3946 0.1264; 0.6779 0.1535 0.8263; 0.5656 0.1644 0.5721; 0.6786 0.1612 0.3223; 0.5581 0.1652 0.0683; 0.3688 0.8540 0.8739; 0.3835 0.8564 0.6239; 0.3643 0.8577 0.3744; 0.3885 0.8569 0.1232; 0.4345 0.5923 0.8218; 0.3158 0.5928 0.5719; 0.4325 0.5935 0.3217; 0.3200 0.5920 0.0720; 0.3684 0.3562 0.8742; 0.3912 0.3587 0.6238; 0.3650 0.3587 0.3747; 0.3816 0.3575 0.1258; 0.4325 0.0885 0.8183; 0.3165 0.0906 0.5714; 0.4332 0.0917 0.3224; 0.3157 0.0876 0.0685; 0.1285 0.8791 0.8631; 0.1319 0.8929 0.6212; 0.1129 0.8948 0.3745; 0.1458 0.8784 0.1327; 0.1763 0.6451 0.8234; 0.0638 0.6583 0.5694; 0.1800 0.6580 0.3228; 0.0607 0.6619 0.0652; 0.1129 0.3877 0.8757; 0.1379 0.3924 0.6243; 0.1154 0.3944 0.3765; 0.1338 0.4100 0.1256; 0.1797 0.1533 0.8249; 0.0662 0.1625 0.5660; 0.1854 0.1596 0.3233; 0.0768 0.1807 0.0835"}}, "notes_on_the_results": {"doubts": ["The methods disagree widely on the tetragonal phase's mean static permittivity: from 39.6 to 64.3."]}, "run_times": ["one phase's search with PET-MAD, and its r²SCAN+rVV10 relaxations in our DFT code, 6 runs (96 atoms): 209 to 700 s each on 4 vCPUs (AMD EPYC).", "r²SCAN+rVV10 relaxations and responses to fields and strains, for 3 phases, in our DFT code (96 atoms): 4,252 s on 16 vCPUs (Intel Xeon).", "the phases relaxed again in r²SCAN, in our DFT code, with steps from PET-MAD (96 atoms): 203 s on 8 vCPUs (Intel Xeon).", "r²SCAN relaxations and responses to fields and strains, for 3 phases, in our DFT code (96 atoms): 2,352 s on 16 vCPUs (Intel Xeon).", "the phases relaxed again in PBEsol, in our DFT code, with steps from PET-MAD (96 atoms): 292 s on 8 vCPUs (Intel Xeon).", "PBEsol relaxations and responses to fields and strains, for 3 phases, in our DFT code (96 atoms): 2,472 s on 16 vCPUs (Intel Xeon).", "the phases relaxed again in LDA, in our DFT code, with steps from PET-MAD (96 atoms): 157 s on 8 vCPUs (Intel Xeon).", "LDA relaxations and responses to fields and strains, for 3 phases, in our DFT code (96 atoms): 614 s on 16 vCPUs (AMD EPYC).", "HSE06 relaxations and responses to fields and strains, for 3 phases, in our DFT code (96 atoms): 14,189 s on 16 vCPUs (AMD EPYC)."]}